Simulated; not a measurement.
{"fragment": "COOH", "formula": "CHO2", "covered_by": "hfac*, 3 in the cell, or 1.7 a nm²", "abbreviations": {"hfac": "hexafluoroacetylacetonate, C5HO2F6"}, "face": "Rh(211)", "about": "Part of a network of reactions for the thermal atomic layer deposition of Rh on itself. The slab was cut from the crystal at rev-vdW-DF2's lattice (a = 3.811 Å), and is 8.4 Å thick, with its lowest 50% of atoms held. It has (111) terraces three atoms wide, between (100) steps. In rev-vdW-DF2's tests of this slab with Cl, CO and an adatom, a finer k-mesh than the energies' moved an energy of adsorption by up to 0.02 eV (1.3%), a wider cell (where the site was the same) by 0.006 eV (0.4%), and more held layers by 0.03 eV (1.7%), where the percentages are of those energies' mean size. The clean slab has no moment in rev-vdW-DF2, but r²SCAN+rVV10 has a magnetic state that is 2 meV an atom lower, which isn't used.", "method": "Plane-wave PAW DFT in our DFT code. rev-vdW-DF2 made the structures and vibrations, from starts that learned potentials proposed, and r²SCAN+rVV10, optB88-vdW and RPBE are single points on those structures. optB88-vdW is close kin to rev-vdW-DF2, so their agreement shows little. RPBE has no dispersion, so it binds large fragments too weakly, to the slab and to each other. A star marks what is adsorbed. Energies are electronic, with no zero-point energy unless they say so. PET-MAD ran with D3 dispersion. The slab is Rh120, with its lowest 60 atoms held, in a cell of 1.78 nm² by 27.5 Å, with a dipole correction. Its k-mesh is 2×2 shifted for structures and 2×2 shifted for energies, which are extrapolated from a Gaussian smearing of 0.2 eV. Each energy had a search for lower electronic states. rev-vdW-DF2's also tested for a magnet, and the other methods have spin only where it found one. In a bond or a structure the slab's atoms are marked (s) and the layer's (l), and z is from the slab's highest atom under the layer alone. Atoms count as bonded within 1.22 times the sum of their covalent radii plus 0.1 Å, and hollows of different stacking aren't told apart. Wavenumbers are with the slab held still, so by the reduced mass the stretch of a bond to one of its atoms is too low, by up to about half where that atom is much the lighter. The layer is held still too, so the stretch of a heavy atom's bond to one of its light atoms can be several times too low. The layer's copies are spectators, and whatever the equation names is added to them. Every structure has that same count, which stay whole on the slab but are arranged anew, and its energy is taken against the layer alone, as its own search arranged it, which needn't be the lowest way. What is added can squeeze the spectators into the rest of a small cell, which can cost more than on a wide face at this coverage. Only a metal atom that is added, bare or in a complex, may bond to spectators, and not if one of its ligands is their like. Any other bond to one counts as another species, and so as another step. Whether such a layer would form, or last at a process's temperature, isn't tested here.", "the_layer_alone_in_rev-vdW-DF2": {"copies_by_their_bonds": {"C to 1 Rh (×2); O to 1 Rh (×2)": 3}}, "known_errors": ["Against 9 binding energies of H, O and small molecules on Ru, Rh and Ir, derived from measurements, the mean absolute error was 0.33 eV (29% of the mean size) in rev-vdW-DF2, 0.49 (43%) in r²SCAN+rVV10, 0.33 (29%) in optB88-vdW and 0.29 (25%) in RPBE. In rev-vdW-DF2, all of them were too strong. RPBE's error is mostly that of NH₃ and two alkanes, which it binds too weakly or not at all. In rev-vdW-DF2, 7 differences between them of over 0.2 eV (0.61 on average) were 25% off, and 100% had the right sign. So rev-vdW-DF2 missed our pass mark (0.2 eV and 25%, with differences under 50% off and 85% right in sign). Trends between faces are barely tested. No measured case had a halogen, a precursor or a large ligand, or was on Mo or a compound.", "That check is of clean faces. Among spectators only two values were checked, water's binding among O on Ru and CO's barrier to burning among O on Rh (with 0.44 of a layer, against the measured 0.5), and the mean absolute error was 0.18 eV (20% of the mean size) in rev-vdW-DF2, 0.33 (37%) in r²SCAN+rVV10, 0.18 (21%) in optB88-vdW and 0.27 (30%) in RPBE. These are too few for a pass.", "A lower arrangement may exist. A fragment that is no step's reactant has seldom had such a start.", "Of 161 random states and tops on covered faces, a search twice as long from another seed found one lower by over 0.1 eV for 29 (18%), by 1.12 eV at most, and only a higher one for 25. It found one for 1 of the 2 that had none.", "In 14 random cases with no spin in the narrower cells, VASP's r²SCAN+rVV10 gave the saddles' heights over their two ends within 0.008 eV of this program's on average (1.0% of their mean size), and 0.04 eV at worst."], "search": "The learned potential PET-MAD relaxed 66 starts, and then 32 changes to the lowest. Some were set aside, as it bonded to a spectator (9 starts); it broke up (2 starts). Another learned potential relaxed the lowest again. DFT relaxed 4 of the proposed structures.", "reaction": "2 H2O(g) + CH4(g) → COOH* + 3.5 H2(g)", "its_energy_eV": {"covered": {"rev-vdW-DF2": 0.73, "r²SCAN+rVV10": 0.8, "optB88-vdW": 0.61, "RPBE": 1.61, "range": "1.00 eV, 107% of their mean size (0.19 eV without RPBE)", "signs": "agree"}, "clean": {"rev-vdW-DF2": 0.97, "r²SCAN+rVV10": 1.05, "optB88-vdW": 0.89, "RPBE": 1.69}}, "rise_from_the_clean_face_eV": {"rev-vdW-DF2": -0.24, "r²SCAN+rVV10": -0.25, "optB88-vdW": -0.28, "RPBE": -0.08, "range": "0.20 eV, 94% of their mean size (0.04 eV without RPBE)", "signs": "agree"}, "in_rev-vdW-DF2": {"bonded": "O to 1 Rh; C to 1 Rh", "bonded_on_the_clean_face": "O to 1 Rh; C to 1 Rh", "bonds_to_the_slab_Å": {"O1–Rh(s)": [2.12], "C2–Rh(s)": [1.97]}, "own_bonds_Å": {"O1–C2": 1.26, "C2–O3": 1.32, "O3–H4": 0.99}, "bader_charge_e": -0.17, "bader_charges_e": {"O1": -1.04, "C2": 1.33, "O3": -1.08, "H4": 0.62}, "work_function_eV": {"the_layer_alone": 5.8, "with_it": 5.85}, "wavenumbers_cm-1": "59 133 154 272 348 489 718 743 1168 1257 1461 3340", "to_the_nearest_spectators_Å": ["H4–O(l) 1.95", "O1–F(l) 3.08", "C2–F(l) 3.62"], "structure_Å": "O1 0.00 0.00 1.95; C2 0.19 -1.23 1.79; O3 0.28 -2.00 2.87; H4 0.42 -2.94 2.61; Rh(s) -0.14 0.75 -0.03; Rh(s) 0.34 -1.86 -0.07; O(l) 0.84 -4.76 2.04; F(l) 2.29 1.51 3.36; F(l) -3.41 -1.46 1.88"}, "notes": ["Some of the clean face's values are from a cell of another width."], "run_times": ["a search for a fragment's layers with the learned potential PET-MAD (218 atoms): 7,872 s on 16 vCPUs (AMD EPYC).", "anneals by molecular dynamics, and relaxations with a learned potential, and not DFT (162 atoms): 142 s on one shared H100.", "relaxations with a learned potential, and not DFT, 2 runs (162 to 166 atoms): 2 to 3 s each on one shared H100.", "rev-vdW-DF2 relaxation of a slab in our DFT code, 9 runs (162 to 166 atoms): 321 to 947 s each on 16 vCPUs (AMD EPYC).", "rev-vdW-DF2 single point on a slab in our DFT code, with a search for lower electronic states, 3 runs (162 to 166 atoms): 86 to 853 s each on 16 vCPUs (AMD EPYC, Intel Xeon).", "a search for a fragment's poses with the learned potential PET-MAD (124 atoms): 1,204 s on 16 vCPUs (Intel Xeon).", "a search for a fragment's poses among spectators with the learned potential PET-MAD (166 atoms): 1,191 s on 16 vCPUs (AMD EPYC).", "r²SCAN+rVV10 single point on a slab in our DFT code, with a search for lower electronic states, 2 runs (162 to 166 atoms): 380 to 538 s each on 16 vCPUs (AMD EPYC).", "optB88-vdW single point on a slab in our DFT code, with a search for lower electronic states, 2 runs (162 to 166 atoms): 151 to 177 s each on 16 vCPUs (AMD EPYC, Intel Xeon).", "RPBE single point on a slab in our DFT code, with a search for lower electronic states, 2 runs (162 to 166 atoms): 92 to 142 s each on 16 vCPUs (AMD EPYC, Intel Xeon).", "rev-vdW-DF2 force constants of an adsorbate by finite differences in our DFT code (166 atoms): 1,513 s on 16 vCPUs (AMD EPYC)."]}